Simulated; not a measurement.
{"reaction": "[AlEt3]2 → 2 AlEt3", "what": "Splitting the dimer of triethylaluminium, in the gas", "ligands": {"Et": "ethyl"}, "about": "Each species is calculated as one uncharged molecule in vacuum, in its lowest form found, whatever its form in a real solid, liquid or vapour. Molecules are chosen to fill series, and some have never been made.", "series": ["Splitting the dimer of MEt3, in the gas", "Splitting the dimer of AlZ3, in the gas"], "method": {"program": "The DFT code, in Gaussian basis sets, with all electrons and scalar relativity (X2C).", "structures": "Shapes, conformers and spins were searched with the learned potential OrbMol-v2. The lowest few of each spin were then relaxed in PBE0-D3(BJ), which also gave the harmonic vibrations. That used x2c-TZVPPall on C and H, and the energies' basis on other atoms.", "energies": "Single points on those structures, each with a search for lower electronic states, in x2c-TZVPPall (quadruple zeta from K on) with added diffuse functions, and with no counterpoise correction. Open shells are unrestricted, and so is a singlet where that lowers it. Each species has the spin that is lowest in ωB97M-V, which is the main method. ωB97M(2) is a double hybrid.", "CCSD(T)": "On restricted Hartree–Fock orbitals, in x2c-TZVPPall, plus MP2's change on going to x2c-QZVPPall with added diffuse functions. Hf to Hg instead have cc-pwCVTZ-PP and cc-pwCVQZ-PP, with core potentials. The valence is correlated, with any shells just under it, and the rest is frozen. It isn't extrapolated to a complete basis.", "thermal_terms": "An ideal gas at 1 bar, of rigid rotors with PBE0-D3(BJ)'s unscaled harmonic vibrations. The entropy of modes under about 100 cm⁻¹ is damped by Grimme's formula. Only one conformer counts, so entropies and free energies of floppy molecules are rough. All the methods share these terms, and the spin–orbit shift.", "charges_and_bond_orders": "Intrinsic charges and spin populations come from the DFT code's own form of intrinsic atomic orbitals, and bond orders are Wiberg–Mayer indices in similar orbitals.", "spin_orbit_coupling": "Only degenerate radicals' first-order lowering is counted, from their PBE0 orbitals, or for a free atom from the DFT code's built-in PBE atom."}, "check_against_measurements": "On 20 measured enthalpies of splitting dimers (halides of Li, Na, K, Al, Ga, In, Sn and Fe, and Al2Me6), ωB97M-V is off by a mean of 5 kJ/mol (3.1%), and passes the marks that were set beforehand. Its changes between like molecules are 14% off, and 28 of the 28 clear ones have the right sign. The other methods' mean errors are PBE0-D3(BJ) 3.7%, r²SCAN-D4 3.7%, ωB97M(2) 2.9%, CCSD(T) 1.5% on 12. CCSD(T)'s leaves out 2 cases with a free Cu atom or opposed spins, withheld by a rule made after this check showed that such values can be far off.", "check_of_the_search": "Of 139 random reactions that were searched again, with 2.5 times the effort and other random starts, 0 of 263 species and 2 of 32 saddles came out over 4 kJ/mol lower. The largest fall in a barrier was 41 kJ/mol (13%). The reaction enthalpies moved by a mean of 0.1 kJ/mol (0.04%). That leaves out 1 whose repeat hadn't ended.", "products_less_reactants": {"enthalpy_at_298_K_kJ_per_mol": {"ωB97M-V": 96.1, "PBE0-D3(BJ)": 103.6, "r²SCAN-D4": 101.9, "ωB97M(2)": 88.1, "CCSD(T)": 91.9}, "agreement": "The 5 values agree on its sign. They span 16 kJ/mol, or 16% of ωB97M-V's.", "its_parts_kJ_per_mol": {"ωB97M-V electronic energy": 105.3, "spin–orbit shift": 0.0, "PBE0-D3(BJ) zero-point energy": -13.1, "heating to 298 K": 3.9}, "PBE0-D3(BJ)_entropy_at_298_K_J_per_mol_K": 221, "ωB97M-V_Gibbs_energy_at_1_bar_kJ_per_mol": {"298 K": 30, "500 K": -12, "700 K": -52}, "D3(BJ)_dispersion's_part_of_PBE0's_value_kJ_per_mol": 44.2}, "ceilings_on_the_rate": {"method": "A rough ceiling, as no path was searched: the equilibrium constant, times the rate at which the two products would rejoin if every collision of hard spheres 5 Å across did so, and at most kT/h. A barrier to rejoining, a change of spin or the need to line up makes the real rate lower, perhaps by powers of ten. It's the forward rate alone, in the high-pressure limit, so a small molecule at a reactor's pressure can be far slower, and a surface far faster. The rates aren't checked against measurements, and an error of 10 kJ/mol changes one 8-fold at 300 °C. The methods share their entropies, whose error can be tenfold too, and isn't in the spread.", "200 °C": {"log10_of_the_rate_per_s": {"ωB97M-V": 10.1, "PBE0-D3(BJ)": 9.3, "r²SCAN-D4": 9.5, "ωB97M(2)": 11.0, "CCSD(T)": 10.6}, "spread_across_methods_in_powers_of_ten": 1.7, "in_ωB97M-V": {"set_by": "the products' parting", "ΔH_kJ_per_mol": 94, "log10_of_the_prefactor_of_exp(−ΔH/RT)_per_s": 20.5}}, "300 °C": {"log10_of_the_rate_per_s": {"ωB97M-V": 11.8, "PBE0-D3(BJ)": 11.1, "r²SCAN-D4": 11.3, "ωB97M(2)": 12.5, "CCSD(T)": 12.2}, "spread_across_methods_in_powers_of_ten": 1.4, "in_ωB97M-V": {"set_by": "the products' parting", "ΔH_kJ_per_mol": 93, "log10_of_the_prefactor_of_exp(−ΔH/RT)_per_s": 20.3}}, "400 °C": {"log10_of_the_rate_per_s": {"ωB97M-V": 13.0, "PBE0-D3(BJ)": 12.4, "r²SCAN-D4": 12.5, "ωB97M(2)": 13.1, "CCSD(T)": 13.1}, "spread_across_methods_in_powers_of_ten": 0.8, "at the cap that kT/h sets": ["ωB97M(2)", "CCSD(T)"], "in_ωB97M-V": {"set_by": "the products' parting", "ΔH_kJ_per_mol": 92, "log10_of_the_prefactor_of_exp(−ΔH/RT)_per_s": 20.1}}}, "species": [{"species": "[AlEt3]2", "name": "triethylaluminium dimer", "formula": "C12H30Al2", "spin": "singlet", "starts_relaxed": {"by the learned potential": 72, "by DFT, until clearly higher": 3}, "in_PBE0-D3(BJ)": {"bonds_to_the_centre": [{"ligand": "Et", "count": 2, "binds": "bridging", "distances_Å": {"Al–C": [2.139, 2.164]}, "sum_of_those_bonds'_orders": 0.86, "ligand's_intrinsic_charge_e": -0.27}, {"ligand": "Et", "count": 4, "distances_Å": {"Al–C": 1.967}, "bond_order": 0.82, "relaxed_force_constant_N_per_m": 218, "ligand's_intrinsic_charge_e": -0.36}], "angles_degrees": {"C–Al–C": [105, 106, 109, 119]}, "distance_between_the_centres_Å": 2.538, "bond_order_between_the_centres": 0.21, "centre's_charge_e": {"intrinsic": 1.01, "Bader": 2.32}, "dipole_moment_D": 0.75, "highest_filled_level_eV": -6.75, "orbital_gap_eV": 6.46, "zero_point_energy_kJ_per_mol": 1026.3, "entropy_at_298_K_J_per_mol_K": 654, "strongest_harmonic_infrared_bands_[cm⁻¹,km/mol]": [[558, 127], [640, 183], [3025, 165], [3084, 188], [3095, 158]], "atoms_Å": "Al 0.000 0.000 0.000; C -1.794 1.618 1.931; C -1.785 1.064 0.505; H -2.312 0.946 2.616; H -2.293 2.589 1.984; H -0.782 1.747 2.314; H -2.810 1.096 0.099; H -1.314 1.796 -0.171; C 2.751 -0.159 0.940; C 1.430 0.555 1.232; H 3.569 0.194 1.574; H 2.671 -1.239 1.099; H 3.067 -0.015 -0.097; H 1.156 0.420 2.282; H 1.568 1.637 1.107; C 0.946 -1.057 -2.623; C 0.287 0.146 -1.948; H 0.318 -1.950 -2.550; H 1.907 -1.308 -2.166; H 1.135 -0.892 -3.688; H -0.664 0.364 -2.446; H 0.907 1.038 -2.115; Al -2.300 -1.028 0.303; C -0.107 -2.489 1.919; C -0.437 -2.062 0.489; H 0.540 -1.763 2.412; H 0.403 -3.455 1.946; H -1.009 -2.577 2.525; H 0.473 -2.137 -0.131; H -1.038 -2.846 0.000; C -4.779 -0.769 1.812; C -3.415 -1.461 1.864; H -5.430 -1.061 2.641; H -4.681 0.320 1.856; H -5.314 -1.002 0.888; H -2.916 -1.235 2.812; H -3.561 -2.549 1.869; C -3.817 -0.190 -2.122; C -3.013 -1.338 -1.512; H -3.198 0.700 -2.267; H -4.655 0.107 -1.485; H -4.237 -0.445 -3.100; H -2.194 -1.606 -2.189; H -3.644 -2.234 -1.459"}}, {"species": "AlEt3", "name": "triethylaluminium", "formula": "C6H15Al", "spin": "singlet", "starts_relaxed": {"by the learned potential": 32, "by DFT, until clearly higher": 3}, "in_PBE0-D3(BJ)": {"bonds_to_the_centre": [{"ligand": "Et", "count": 3, "distances_Å": {"Al–C": 1.967}, "bond_order": 0.82, "relaxed_force_constant_N_per_m": 216, "ligand's_intrinsic_charge_e": -0.37}], "angles_degrees": {"C–Al–C": [120]}, "centre's_charge_e": {"intrinsic": 1.12, "Bader": 2.27}, "dipole_moment_D": 0.02, "highest_filled_level_eV": -6.91, "orbital_gap_eV": 6.44, "zero_point_energy_kJ_per_mol": 506.6, "entropy_at_298_K_J_per_mol_K": 437, "strongest_harmonic_infrared_bands_[cm⁻¹,km/mol]": [[652, 193], [3007, 70], [3030, 155], [3090, 109], [3102, 104]], "atoms_Å": "Al 0.000 0.000 0.000; C 2.726 -1.173 0.277; C 1.542 -1.016 -0.677; H 3.141 -0.205 0.565; H 2.434 -1.675 1.203; H 3.542 -1.755 -0.160; H 1.177 -2.004 -0.990; H 1.870 -0.548 -1.614; C -1.163 1.589 2.236; C 0.007 0.689 1.842; H -1.109 1.916 3.279; H -2.123 1.083 2.108; H -1.203 2.491 1.620; H 0.057 -0.178 2.516; H 0.959 1.208 2.010; C -1.438 -0.164 -2.606; C -1.563 0.302 -1.155; H -1.220 -1.233 -2.669; H -2.350 0.013 -3.183; H -0.625 0.350 -3.125; H -2.421 -0.189 -0.676; H -1.816 1.369 -1.119"}}], "notes_on_the_results": {"remarks": ["The dimer is bridged by 2 Et."]}, "run_times": ["search over shapes, conformers and spins, with the learned potential OrbMol-v2, 2 runs (22 to 44 atoms): 159 to 809 s each on 4 vCPUs (AMD EPYC).", "PBE0-D3(BJ) relaxations and vibrations, in the DFT code (44 atoms): 764 s on 16 vCPUs (AMD EPYC).", "single points in four functionals, with PBE0's charges and bond orders, in the DFT code (44 atoms): 306 s on 16 vCPUs (AMD EPYC).", "PBE0-D3(BJ) relaxations and vibrations, in the DFT code (22 atoms): 84 s on 8 vCPUs (AMD EPYC).", "single points in four functionals, with PBE0's charges and bond orders, in the DFT code (22 atoms): 69 s on 8 vCPUs (AMD EPYC).", "CCSD(T) in a triple-zeta basis, and MP2 in a quadruple-zeta one, in the DFT code (44 atoms): 113 s on one H200.", "CCSD(T) in a triple-zeta basis, and MP2 in a quadruple-zeta one, in the DFT code (22 atoms): 281 s on 16 vCPUs (AMD EPYC)."]}